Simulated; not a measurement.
{"formula": "Ca2Au5Zn12", "space_group": "R-3m", "property": "relaxed structure and formation energy", "method": {"name": "r²SCAN", "program": "our DFT code", "known_error": "On alloys and other crystals with few anions or none in our tests, it missed measured formation enthalpies by 0.05 eV per atom and volumes by 1.5% on average. Its competing phases and elements may have used any of our builds. Put on one zero, their energies agreed within 0.13 meV per atom in nine of ten, but about one magnetic run in fifty ended in another state."}, "notes": ["A learned potential took the relaxation's first steps, and DFT finished it. No distortion of lower symmetry was looked for, except any that an order of spins or orbitals brings, so the crystal may be unstable against one.", "The values with spin–orbit coupling rest on a further run, with no atom moved. All the others leave it out. In our tests on six compounds, our DFT code and VASP differed by 0.01 eV per atom on average in the coupling's effect on the formation energy.", "The hull is built from a list of measured and predicted phases of these elements, in the same method. Most of those were relaxed by a learned potential and then loosely by DFT, which in a few left the potential's cell as it was.", "In our tests the cohesive energies of 22 transition metals missed by 0.4 eV per atom on average, and a compound carries its elements' errors in proportion.", "The states at the Fermi level are averaged over about 0.1 eV.", "A label such as Au1 counts that element's sites, in the structure's order.", "The formation energy is relative to fcc Ca, fcc Au and hcp Zn.", "Our list of phases has no other structure of this formula, so none was compared."], "structure": {"cell": {"a": 9.251, "c": 13.128}, "sites": [["Ca", "6c", 0, 0, 0.338], ["Au", "6c", 0, 0, 0.1065], ["Au", "9d", 0.5, 0, 0.5], ["Zn", "18f", 0.3006, 0, 0], ["Zn", "18h", 0.1608, 0.8392, 0.4881]], "relaxed_in": "r²SCAN", "before_relaxation": {"source": "a calculated one from the Alexandria database", "space_group": "R-3m", "cell": {"a": 9.377, "c": 13.292}, "sites": [["Ca", "6c", 0, 0, 0.3382], ["Au", "6c", 0, 0, 0.1073], ["Au", "9d", 0.5, 0, 0.5], ["Zn", "18f", 0.3002, 0, 0], ["Zn", "18h", 0.1604, 0.8396, 0.487]]}}, "values": {"formation_energy_eV_per_atom": -0.28, "energy_above_hull_meV_per_atom": 85, "cohesive_energy_eV_per_atom": 2.33, "band_gap_eV": 0.0, "states_at_fermi_level_per_eV_per_atom": 0.29, "unenhanced_sommerfeld_coefficient_mJ_per_K2_per_mol_of_atoms": 0.69, "density_g_per_cm3": 9.47, "volume_Å3_per_atom": 17.07, "magnetic_order": "none", "formation_energy_with_spin_orbit_eV_per_atom": -0.29, "band_gap_with_spin_orbit_eV": 0.0, "states_at_fermi_level_with_spin_orbit_per_eV_per_atom": 0.29, "dimensions_of_bonding": 3, "is_polar": false, "nearest_neighbours_Å": {"Zn–Zn": 2.6, "Au–Zn": 2.61, "Au–Au": 2.79, "Ca–Au": 3.04}, "neighbours": {"Ca": "4 Au (1 at 3.04 and 3 at 3.49 Å) and 15 Zn at 3.24 to 3.47 Å", "Au1": "4 Au (3 at 2.79 and 1 at 2.80 Å), 9 Zn (3 at 2.92 and 6 at 3.11 Å) and 1 Ca at 3.04 Å", "Au2": "8 Zn (4 at 2.61 and 4 at 2.72 Å), 2 Au at 2.79 Å and 2 Ca at 3.49 Å [icosahedron]", "Zn1": "4 Au (2 at 2.61 and 2 at 3.11 Å), 6 Zn (4 at 2.75 and 2 at 2.78 Å) and 2 Ca at 3.25 Å", "Zn2": "6 Zn (2 at 2.60 and 4 at 2.75 Å), 3 Au (2 at 2.72 and 1 at 2.92 Å) and 3 Ca (1 at 3.24, 1 at 3.44 and 1 at 3.47 Å) [distorted icosahedron]"}, "lowest_mixture_of_other_formulas": [{"formula": "CaAu2Zn4", "space_group": "P4_2/mnm", "share_of_atoms": 0.712, "formation_energy_eV_per_atom": -0.439, "structure_is_from": "Alexandria"}, {"formula": "AuZn3", "space_group": "Pm-3n", "share_of_atoms": 0.239, "formation_energy_eV_per_atom": -0.18, "structure_is_from": "the Materials Project"}, {"formula": "Ca4Zn51", "space_group": "R-3", "share_of_atoms": 0.049, "formation_energy_eV_per_atom": -0.196, "structure_is_from": "the Materials Project"}], "energy_above_that_mixture_meV_per_atom": 85}, "notes_on_the_results": {"notes": ["No lower state came from starting with parallel spins."]}, "run_times": {"relaxation_and_ground_state": ["The learned potential PET-MAD, first guess at the structure, which DFT may not use (19 atoms): 10 s on 4 vCPUs (AMD EPYC).", "Our DFT code, r²SCAN single point, 2 runs (19 atoms): 21 s (108 k-points, light settings) and 25 s (32 k-points, spin-polarised) on 4 vCPUs (Intel Xeon).", "Our DFT code, r²SCAN single point, 3 runs (19 atoms): from 13 s (108 k-points, spin-polarised, light settings) to 25 s (7×7×7 k-mesh) on 16 vCPUs (Intel Xeon), summing to 51 s.", "Our DFT code, r²SCAN relaxation, 2 runs (19 atoms): 17 s (112 k-points, 5 steps) and 36 s (7×7×7 k-mesh, 4 steps) on 16 vCPUs (Intel Xeon).", "Our DFT code, r²SCAN single point with band energies (19 atoms, 175 k-points, bands at 92 k-points): 31 s on 16 vCPUs (Intel Xeon).", "Our DFT code, r²SCAN single point with density of states (19 atoms, 80 k-points, 640-point k-mesh for the density of states): 27 s on 16 vCPUs (Intel Xeon).", "Our DFT code, r²SCAN+SOC single point with density of states (19 atoms, 80 k-points, 640-point k-mesh for the density of states): 58 s on 16 vCPUs (Intel Xeon).", "Together these used 62 vCPU-minutes."]}}